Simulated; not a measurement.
{"formula": "Cr2MoO8", "space_group": "Cmm2", "property": "orbital make-up of the electronic states", "method": {"name": "r²SCAN+U+rVV10 (U = 1 eV on Cr and 2.7 eV on Mo), with Löwdin's projections of the states", "program": "our DFT code", "known_error": "In our tests on eleven compounds of Cr to Ni, VASP's U, which acts on other orbitals than our DFT code's, gave the d states 1 to 9 points more of the valence edge, in one made the lowest empty state another band's, and moved the d states' centre up by up to 0.4 eV and the anion's p down by up to 0.6 in the five where those were compared, while another choice of orbitals often changes a share by 10 to 60% of itself."}, "notes": ["Our DFT code projects the states on free atoms' orbitals, made orthogonal by Löwdin's method, and our own script averages over energy, so counts and shares are approximate.", "A shell's centre is the mean energy of the middle 80% of its filled states, over all its element's atoms, and its marks are the means around their 10% and 90% points. Its count includes its share of the bonds, so a formally empty shell has one too.", "What a shell has below the lowest energy that is counted, as in the 2s bands of N, O and F, is left out, so its count can be short.", "Energies are from the valence-band top, and states are counted down to −12 eV. A shell may have gaps between its marks, so its centre is a mean and needn't be a level. Weight in a distant band can pull a mark far out, and the centre too.", "The U lowers the filled states of the shell that it acts on and raises the empty ones, so these figures depend on its size.", "The shares of the highest filled and the lowest empty state are means over any states that are degenerate with them. Those within 0.3 eV can differ, since a flatter band nearby can outweigh that state.", "The rest of the states lies in shells that aren't named, such as most elements' outer s, or in no orbital, as between the atoms. Most metals' empty p shells aren't projected on, so their neighbours' counts and shares take in part of that weight.", "The remaining notes are on the crystal's structure and ground state.", "In our tests on oxides, the gap in r²SCAN with a U missed measured ones by 0.5 eV on average, and was about as often too wide as too narrow.", "r²SCAN+U+rVV10 can choose the wrong magnetic order, or give one to a crystal that really has none."], "caution": "The crystal's structure or ground state is in some doubt; see the notes after the results.", "values": {"filled_shells": {"Cr 3d": {"electrons_per_atom": 3.9, "centre_eV": -4.25, "lower_mark_eV": -6.1, "upper_mark_eV": -0.9}, "Mo 4d": {"electrons_per_atom": 3.3, "centre_eV": -4.86, "lower_mark_eV": -6.3, "upper_mark_eV": -2.7}, "O 2p": {"electrons_per_atom": 4.7, "centre_eV": -3.44, "lower_mark_eV": -5.8, "upper_mark_eV": -1.4}}, "shares_within_0.3_eV_of_the_valence_band_top_percent": {"O 2p": 57, "Cr 3d": 37, "Mo 4d": 3, "the rest": 3}, "shares_within_0.3_eV_of_the_conduction_band_bottom_percent": {"Cr 3d": 56, "O 2p": 35, "Mo 4d": 1, "the rest": 8}, "shares_of_the_highest_filled_state_percent": {"O 2p": 62, "Cr 3d": 34, "the rest": 4}, "shares_of_the_lowest_empty_state_percent": {"Cr 3d": 63, "O 2p": 29, "Mo 4d": 1, "the rest": 7}}, "structure": {"cell": {"a": 3.636, "b": 18.58, "c": 4.253}, "sites": [["Cr", "4e", 0, 0.1899, 0], ["Mo", "2a", 0, 0, 0.0661], ["O", "2a", 0, 0, 0.6685], ["O", "2b", 0, 0.5, 0.1741], ["O", "4e", 0, 0.101, 0.137], ["O", "4e", 0, 0.1872, 0.6364], ["O", "4e", 0, 0.2908, 0.0957]], "relaxed_in": "r²SCAN+U+rVV10 (U = 1 eV on Cr and 2.7 eV on Mo)", "starting_structure": "a calculated one from the Alexandria database"}, "ground_state": {"method": "r²SCAN+U+rVV10", "program": "our DFT code", "energy_above_hull_meV_per_atom": 122, "magnetic_order": "antiferromagnetic"}, "notes_on_the_results": {"notes": ["The remaining notes are on the crystal's structure and ground state.", "Another structure of this formula, one from Alexandria in space group Cm, lies 25 meV per atom below the crystal.", "The electrons with a U may settle in several states, and this is the lowest that a search found in this cell."]}, "run_times": {"this_property": ["Our DFT code, r²SCAN+U+rVV10 single point with density of states (22 atoms, 126 k-points, 585-point k-mesh for the density of states, spin-polarised): 87 s on 16 vCPUs (AMD EPYC)."]}}